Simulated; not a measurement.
{"formula": "LiTlO", "space_group": "Pmmn", "property": "one free layer's structure and bands, and the energy to peel it off the crystal", "method": {"name": "r²SCAN+rVV10, with HSE06 for the gap that is marked so", "program": "dft", "known_error": "In our tests its exfoliation energies lay within the wide scatter of measurements for three crystals and 35% under the one measurement for a fourth, the gaps of 11 monolayers were on average a fifth narrower than tunnelling spectra give on a substrate (which itself narrows them), and the ionisation energies of three dichalcogenides were within 0.15 eV of the usual values on a substrate, so that with the narrow gaps their affinities came out 0.4 to 0.6 eV too large, while wide-gap BN's ionisation energy was 1.5 eV too small. Those tests were all without HSE06."}, "notes": ["X lies along the layer's a, and Y along its b.", "The layer's other figures leave out spin–orbit coupling.", "The layer was relaxed with about 14 Å of vacuum between its images, keeping its symmetry, and wasn't tested for distortions or unstable vibrations. Its cell is converged to about 0.3% by its stress, with any steps made between relaxations in fixed cells.", "The space group and the ground state are the bulk crystal's, as are the sizes of the errors in the later notes, though their warnings about the method hold for the layer too."], "caution": "Some of these results are doubtful; see the notes after them.", "structure": {"free_layer": {"layer_group_in_its_standard_setting": "pmmn", "cell": {"a": 3.294, "b": 3.5, "gamma": 90.0}, "columns": ["element", "x", "y", "height_Å"], "atoms": [["Li", 0.75, 0.75, -0.214], ["Li", 0.25, 0.25, 0.214], ["Tl", 0.25, 0.25, -2.681], ["Tl", 0.75, 0.75, 2.681], ["O", 0.75, 0.25, -0.974], ["O", 0.25, 0.75, 0.974]], "relaxed_in": "r²SCAN+rVV10"}, "bulk_crystal": {"origin_choice": 2, "cell": {"a": 3.31, "b": 3.521, "c": 8.375}, "sites": [["Li", "2a", 0.25, 0.25, 0.0258], ["Tl", "2a", 0.25, 0.25, 0.6812], ["O", "2b", 0.25, 0.75, 0.1155]], "relaxed_in": "r²SCAN+rVV10", "starting_structure": "a calculated one from the Open Quantum Materials Database"}}, "values": {"exfoliation_energy_meV_per_Å2": 24.6, "exfoliation_energy_meV_per_atom": 48, "layer_band_gap_eV": 0.86, "layer_gap_is_direct": false, "layer_least_direct_gap_eV": 1.55, "layer_valence_top_at": "S", "layer_conduction_bottom_at": "Y", "layer_band_gap_hse06_eV": 1.07, "layer_band_gap_with_spin_orbit_eV": 0.81, "layer_ionisation_energy_eV": 4.99, "layer_electron_affinity_eV": 4.13, "layer_magnetic_order": "none", "layer_thickness_between_outermost_nuclei_Å": 5.36, "layer_strain_when_freed_percent": {"least": -0.6, "greatest": -0.5}, "layer_spacing_in_the_crystal_Å": 8.38, "shortest_contact_between_layers_Å": 3.88}, "ground_state": {"method": "r²SCAN+rVV10", "program": "dft", "energy_above_hull_meV_per_atom": 20, "magnetic_order": "none"}, "notes_on_the_results": {"notes": ["Where the edges lie is less sure than the gap, since other valleys may come close.", "In HSE06, by the DFT code, at the same positions and without spin–orbit coupling, the layer's gap is 1.07 eV, indirect by 0.94 eV. The crystal's gap in HSE06 is 1.20 eV.", "In the DFT code's r²SCAN+rVV10, the layer's gap is 0.81 eV with spin–orbit coupling and 0.86 eV without.", "The shortest contact between the crystal's layers is Tl–Tl, which may be partly a chemical bond, unlike those in the van der Waals crystals of our tests.", "The remaining notes are on the crystal's structure and ground state.", "At its size, the gap in r²SCAN+rVV10 is typically 20 to 40% too narrow, by our tests, and can be under half the real one."]}, "run_times": {"this_property": ["r²SCAN+rVV10 single point, 6 runs (6 atoms): from 4 s (30 k-points, cell with vacuum) to 14 s (49 k-points, cell with vacuum) on 4 vCPUs (Intel Xeon), summing to 60 s.", "r²SCAN+rVV10 relaxation in a fixed cell, 4 runs (6 atoms, 90 k-points, cell with vacuum): from 20 s (3 steps) to 26 s (4 steps) on 4 vCPUs (Intel Xeon), summing to 94 s.", "r²SCAN+rVV10 single point with band energies, 4 runs (6 atoms, cell with vacuum): from 9 s (48 k-points, bands at 78 k-points) to 16 s (48 k-points, bands at 16 k-points) on 4 vCPUs (Intel Xeon), summing to 45 s.", "HSE06 single point with band energies, 2 runs (6 atoms): 17 s (160 k-points, bands at 6 k-points) and 22 s (70 k-points, bands at 3 k-points) on 16 vCPUs (Intel Xeon).", "r²SCAN+rVV10+SOC single point with band energies (6 atoms, 30 k-points, bands at 14 k-points, cell with vacuum): 7 s on 16 vCPUs (Intel Xeon).", "Together these used 26 vCPU-minutes."]}}